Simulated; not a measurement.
{"formula": "V4PtGa", "space_group": "Cmc2_1", "property": "orbital make-up of the electronic states", "method": {"name": "r²SCAN, with Löwdin's projections of the states", "program": "our DFT code", "known_error": "In our tests on 61 crystals, our DFT code and VASP agreed within 0.05 eV on a centre and 1 point on a share nine times in ten, but another choice of orbitals often changes a share by 10 to 60% of itself, and typically moves a centre by 0.1 eV, or by 0.3 for an early metal's d and 0.7 for a metal's p."}, "notes": ["Our DFT code projects the states on free atoms' orbitals, made orthogonal by Löwdin's method, and our own script averages over energy, so counts and shares are approximate.", "A shell's centre is the mean energy of the middle 80% of its filled states, over all its element's atoms, and its marks are the means around their 10% and 90% points. Its count includes its share of the bonds, so a formally empty shell has one too.", "Energies are from the Fermi level, and states are counted down to −12 eV, or −17 for V 3d, Ga 4s and Ga 4p. A shell may have gaps between its marks, so its centre is a mean and needn't be a level. Weight in a distant band can pull a mark far out, and the centre too.", "Densities of states are of both spins, and are converged to about 5%, except beside narrow peaks and in dips. Those at the Fermi level are averaged over about 0.1 eV, so beside a steep edge they take in its tail.", "The rest of the states lies in shells that aren't named, such as most elements' outer s, or in no orbital, as between the atoms. Most metals' empty p shells aren't projected on, so their neighbours' counts and shares take in part of that weight.", "These states are calculated without spin–orbit coupling, which would split Pt 5d."], "structure": {"cell": {"a": 3.107, "b": 12.704, "c": 8.34}, "sites": [["V", "4a", 0, 0.007, 0], ["V", "4a", 0, 0.1678, 0.2278], ["V", "4a", 0, 0.3345, 0.491], ["V", "4a", 0, 0.4886, 0.7406], ["Pt", "4a", 0, 0.1604, 0.7392], ["Ga", "4a", 0, 0.3371, 0.9825]], "relaxed_in": "r²SCAN", "starting_structure": "a calculated one from the Alexandria database"}, "values": {"filled_shells": {"V 3d": {"electrons_per_atom": 3.9, "centre_eV": -1.61, "lower_mark_eV": -4.0, "upper_mark_eV": -0.4}, "Pt 5d": {"electrons_per_atom": 8.9, "centre_eV": -4.38, "lower_mark_eV": -5.6, "upper_mark_eV": -2.0}, "Ga 4s": {"electrons_per_atom": 1.2, "centre_eV": -7.24, "lower_mark_eV": -9.4, "upper_mark_eV": -2.7}, "Ga 4p": {"electrons_per_atom": 2.6, "centre_eV": -3.44, "lower_mark_eV": -6.7, "upper_mark_eV": -0.8}}, "states_at_the_fermi_level_per_eV_per_atom": 0.65, "mean_states_per_eV_per_atom_in_ranges_from_the_fermi_level": {"−1.5 to 0 eV": 1.15, "−0.3 to 0 eV": 0.77, "0 to 0.3 eV": 0.81, "0 to 1.5 eV": 0.83}, "shares_at_the_fermi_level_percent": {"V 3d": 81, "Pt 5d": 7, "Ga 4p": 3, "Ga 4s": 1, "the rest": 9}, "states_at_the_fermi_level_per_eV_per_atom_of_its_element": {"V 3d": 0.79, "Pt 5d": 0.27, "Ga 4s": 0.029, "Ga 4p": 0.13}}, "ground_state": {"method": "r²SCAN", "program": "our DFT code", "energy_above_hull_meV_per_atom": 99, "magnetic_order": "none"}, "notes_on_the_results": {"notes": ["Within 1.5 eV of the Fermi level the density of states, per eV and atom and averaged over about 0.1 eV, is highest (1.46) at −1.30 eV. It stays above half of that from −2.43 to −0.12 eV, which reaches beyond those 1.5 eV. Within 1.5 eV of the Fermi level it is lowest (0.47) at +1.05 eV."]}, "run_times": {"this_property": ["Our DFT code, r²SCAN single point with density of states (12 atoms, 720 k-points, 3,872-point k-mesh for the density of states): 2.0 min on 16 vCPUs (AMD EPYC)."]}}